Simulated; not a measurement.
{"formula": "Sr2ScTaS6", "space_group": "P2_1/c", "property": "electric field gradients and quadrupole couplings", "method": {"name": "r²SCAN", "program": "dft", "known_error": "In our tests on 74 crystals, 83 quadrupole couplings of various elements lay typically 10% from the measured ones, and within 25% four times in five, though small ones can be far off."}, "notes": ["The gradients are for atoms at rest. Vzz is the tensor's principal value of largest size. A coupling is the size of eQVzz/h, for the isotope's tabulated quadrupole moment Q (Stone, IAEA, INDC(NDS)-0833, 2021). A site's number counts its element's sites in the structure's order.", "Spin–orbit coupling is left out, which can move the gradients at and beside Ta. In our tests it moved some heavy elements' by next to nothing, and Bi's in Bi₂Se₃ by over half.", "The remaining notes are on the crystal's structure and ground state.", "The gap in r²SCAN is typically 20 to 30% too narrow, by our tests.", "With spin–orbit coupling a gap in r²SCAN is usually too narrow, so it needn't be nearer the real one than the gap without."], "caution": "Some of these results are doubtful; see the notes after them.", "structure": {"cell": {"a": 6.684, "b": 7.028, "c": 11.73, "beta": 124.59}, "sites": [["Sr", "4e", 0.2734, 0.0776, 0.75], ["Sc", "2a", 0, 0, 0], ["Ta", "2d", 0.5, 0, 0.5], ["S", "4e", 0.1662, 0.0139, 0.2561], ["S", "4e", 0.2465, 0.6918, 0.0456], ["S", "4e", 0.3574, 0.2049, 0.0457]], "relaxed_in": "r²SCAN", "starting_structure": "a calculated one from the Alexandria database"}, "values": {"sites": {"Sr": {"Vzz_1e21_V_per_m2": -2.84, "asymmetry": 0.28, "isotope": "87Sr", "quadrupole_coupling_size_MHz": 20.9, "highest_NQR_line_MHz": 3.47}, "Sc": {"Vzz_1e21_V_per_m2": 0.77, "asymmetry": 0.41, "Vzz_axis": "at 84° to its shortest bond (to S)", "isotope": "45Sc", "quadrupole_coupling_size_MHz": 4.08, "highest_NQR_line_MHz": 0.858}, "Ta": {"Vzz_1e21_V_per_m2": 4.94, "asymmetry": 0.34, "isotope": "181Ta", "quadrupole_coupling_size_MHz": 379, "highest_NQR_line_MHz": 80.3}, "S1": {"Vzz_1e21_V_per_m2": 3.0, "asymmetry": 0.11, "isotope": "33S", "quadrupole_coupling_size_MHz": 5.03, "highest_NQR_line_MHz": 2.52}, "S2": {"Vzz_1e21_V_per_m2": 3.04, "asymmetry": 0.81, "isotope": "33S", "quadrupole_coupling_size_MHz": 5.11, "highest_NQR_line_MHz": 2.82}, "S3": {"Vzz_1e21_V_per_m2": 3.56, "asymmetry": 0.83, "isotope": "33S", "quadrupole_coupling_size_MHz": 5.98, "highest_NQR_line_MHz": 3.32}}}, "ground_state": {"method": "r²SCAN", "program": "dft", "energy_above_hull_meV_per_atom": 33, "magnetic_order": "none"}, "notes_on_the_results": {"notes": ["Where the asymmetry is near 1, Vzz's sign and axis say little."]}, "run_times": {"this_property": ["r²SCAN single point with electric field gradients (20 atoms, 96 k-points): 10 s on 16 vCPUs (AMD EPYC)."]}}